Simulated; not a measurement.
{"formula": "C10H8N6Se2Zn", "space_group": "Cmce", "property": "point defect", "of": {"defect": "Si on N's site", "site": ["N", "16g", 0.1672, 0.0645, 0.1482]}, "method": {"name": "r²SCAN+rVV10 supercell at one k-point, searched from several starting structures in PBEsol, corrected for its size, and set against HSE06's band edges", "program": "VASP 6.6.1, with our DFT code for the band edges and the permittivity, and pydefect 0.10.1 for the correction", "known_error": "Twenty-four acceptors' levels were 0.26 eV from measured ones on average, and mostly too deep; formation energies were 0.5 eV off for Schottky and Frenkel pairs, nearly all in halides, and a like calculation of neutral oxygen vacancies was 0.8 eV off."}, "notes": ["Charges from +3 to −1 were calculated, in a supercell of 108 atoms whose images lie 9.4 Å apart. There, at one mean-value k-point, away from Γ, VASP relaxed 14 defect structures with PBEsol, and then, with r²SCAN+rVV10, the best at each charge that the defect held. A relaxation stops, often at its first step in the second functional, once it is predicted to gain under 4 meV more in the first or 8 meV in the second, and that gain is counted. One that runs out of steps may have up to 50 meV left. The size correction (after Kumagai and Oba) uses a static permittivity of 3.9 to 5.6 by axis. Of two sites it is on the one that is lowest at a charge of −1, by 1.52 eV in PBEsol. Its other charges were started only there, and on another site its levels may differ.", "Only the nearest neighbours are listed, so longer bonds may be left out.", "The remaining notes are on the crystal's structure and ground state.", "The gap in r²SCAN+rVV10 is typically 20 to 30% too narrow, by our tests."], "caution": "Some of these results are doubtful; see the notes after them.", "values": {"stable_charges": null, "transition_levels": null, "formation_energy_with_fermi_level_at_valence_band_top_eV": null, "formation_energy_with_fermi_level_in_mid_gap_eV": null}, "structure": {"cell": {"a": 9.405, "b": 15.651, "c": 8.78}, "sites": [["Zn", "4a", 0, 0, 0], ["C", "8e", 0.25, 0.0254, 0.25], ["C", "8e", 0.25, 0.1962, 0.25], ["C", "8f", 0, 0.1194, 0.7293], ["C", "16g", 0.1728, 0.15, 0.1445], ["N", "8f", 0, 0.1021, 0.86], ["N", "16g", 0.1672, 0.0645, 0.1482], ["H", "8e", 0.25, 0.2654, 0.25], ["H", "8e", 0.25, 0.4563, 0.25], ["H", "16g", 0.1129, 0.1814, 0.0553], ["Se", "8f", 0, 0.1435, 0.5339]], "relaxed_in": "r²SCAN+rVV10", "starting_structure": "a measured one from the Crystallography Open Database"}, "ground_state": {"method": "r²SCAN+rVV10", "program": "our DFT code", "energy_above_hull_meV_per_atom": 270, "magnetic_order": "none"}, "notes_on_the_results": {"notes": ["The band edges are HSE06's, by our DFT code, 3.0 eV apart. Aligned by the mean electrostatic potential, HSE06's valence-band top lies 0.35 eV below r²SCAN+rVV10's, and its conduction-band bottom 0.45 eV above r²SCAN+rVV10's, whose gap is 2.23 eV with the supercell's settings. Unless it is said below, a deep level stays put while those edges move, so its depth changes by that edge's shift.", "The defect's levels aren't settled, since at a charge of +3 the whole cell rearranged. Started from the same rearrangement, the perfect supercell gains nothing that matters in PBEsol, so the rearrangement is the defect's own, and reaches too far for this cell.", "The study goes on without counting those runs of the defect, so none of the numbers below is settled. That leaves no calculated state at a charge of +3, though one there may be stable. It may lie far lower, so any formation energy below may be far too high, and any charge beyond those that were calculated is a guess. As the Fermi level rises through the gap, the defect's charge goes from +2 to +1, then 0, then −1. (+2/+1) lies 0.26 eV above the valence-band top and 2.78 eV below the conduction-band bottom. (+1/0) lies 1.59 eV above the valence-band top and 1.45 eV below the conduction-band bottom: its electron traps itself on and around one C (one with 1 C, 1 H and 1 N neighbours). That comes from the closed shell's own orbital, counted from the band edge, which avoids the self-interaction that spreads such a carrier. This level moves with that edge, so HSE06's shift is no part of its depth. In our tests an electron that spreads this far over its neighbours came out up to 1 eV deeper than in HSE06, where that charge often wasn't stable. (0/−1) isn't settled: it comes out 2.38 eV above the valence-band top and 0.66 eV below the conduction-band bottom, but would move towards the trapped electron's level by as much as that one is too deep. The crossing (+1/−1) doesn't depend on that, and lies 1.98 eV above the valence-band top.", "At a charge of −1, it has 2 C at 1.79 Å, where N had 2 C at 1.34 Å, and one H atom has moved 1.0 Å away from the defect's site. At a charge of +1, it has 2 C at 1.78 Å and 2 N at 1.88 Å, where N had 2 C at 1.34 Å, and lies 0.9 Å off the site, and one Zn atom has moved 1.3 Å away from the defect's site. At a charge of +2, with one unpaired electron and 70% of the atoms' spin on three C and one N, it has 2 N at 1.80 to 1.84 Å and 2 C at 1.81 to 1.83 Å, where N had 2 C at 1.34 Å, and lies 1.0 Å off the site, and one Zn atom has moved 1.3 Å away from the defect's site. At a charge of 0 the defect has the trapped electron. 29% of its orbital is on one C, with 24% on another C and 26% in all on two N nearby. The first C's bond to H, of 1.09 Å, hardly changes, its bond to N, of 1.35 Å, lengthens by 0.04 Å, and its bond to C, of 1.39 Å, hardly changes.", "Formation energy, not settled: 5.13 eV with the Fermi level in mid-gap (3.36 eV at the valence-band top and 4.55 eV at the conduction-band bottom), with chemical potentials, counted from the elements at 0 K, of −3.00 eV for Si and −0.13 eV for N, in equilibrium with elemental C, solid NH₃ from the Materials Project, solid C₃H₆N₆ and solid Si₂N₃H from Alexandria. By these energies the crystal can't form from H₂ and N₂ at 1000 K and 1 bar (−0.71 eV for H and −1.03 eV for N), so, of the growths that its competing phases allow, the one that needs the least of those gases is taken, whether or not it is the best. These energies put the crystal 270 meV per atom above its competing phases of other formulas, so it is taken as level with them, which narrows the chemical potentials' range or fixes them.", "At a charge of +3 and +1 at least one starting structure didn't settle, or rearranged the whole cell, and is left out. That near the valence-band top, and at so high a charge, (+2/+1) may not lie in the gap at all, given the error of the correction for the cell's size.", "These further numbers aren't settled. A state at a charge of +3 isn't counted, since the whole cell rearranged. If it is counted, then by r²SCAN+rVV10's own states, at +3, +2, +1, 0 and −1, without the trapped one, the uncounted state at a charge of +3 misses being stable by 0.82 eV. The distortion that traps the electron costs 0.51 eV, so that its light would peak at 1.07 eV.", "The remaining notes are on the crystal's structure and ground state.", "Its volume ends 6% smaller and its cell's b ends 6% shorter than in the measured structure from which it began. The calculation leaves out thermal and zero-point expansion."]}, "run_times": {"this_property": ["Our DFT code, r²SCAN single point (54 atoms, 16 k-points): 18 s on 4 vCPUs (AMD EPYC).", "Our DFT code, r²SCAN single point (54 atoms, 72 k-points): 13 s on 16 vCPUs (AMD EPYC).", "Our DFT code, r²SCAN single point with band energies, 3 runs (54 atoms): from 12 s (36 k-points, bands at 4 k-points) to 19 s (16 k-points, bands at 59 k-points) on 16 vCPUs (AMD EPYC), summing to 48 s.", "Our DFT code, HSE06 single point with band energies (54 atoms, 3×3×3 k-mesh, bands at 4 k-points): 4.2 min on 32 vCPUs (AMD EPYC).", "Our DFT code, r²SCAN DFPT Γ-point phonons, permittivity and Born charges with their ground state (54 atoms, 3×3×3 k-mesh, further k-points of its own for the field's response): 2.5 min on 16 vCPUs (AMD EPYC).", "pydefect, finite-size charge corrections, 23 runs: 2 to 5 s each on 4 vCPUs, summing to 67 s.", "Its runs, timed or not, include those on the perfect crystal, and any on an element, but not those behind its hull of competing phases."]}}